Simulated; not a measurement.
{"formula": "Zr(NH3)F4", "space_group": "P-1", "property": "Bader charges", "method": {"name": "r²SCAN+rVV10, with Bader's analysis of the density", "program": "our DFT code", "known_error": "In our tests on over 100 crystals, our DFT code's and VASP's mean charges of an element differed by 0.01 e in the median, and by about 0.3 e at most, in perchlorates, where our DFT code's match a calculation with all the electrons."}, "notes": ["A Bader charge is not an oxidation state: in a salt it's usually smaller, and in an alloy it also counts how the atoms share the space.", "Our own script averages the atoms' charges, and gives any maximum of the density on a bond between two like atoms of a non-metal or metalloid to those atoms.", "The remaining notes are on the crystal's structure and ground state.", "The gap in r²SCAN+rVV10 is typically 20 to 30% too narrow, by our tests."], "values": {"mean_charges_e": {"Zr": 2.87, "N": -1.2, "H": 0.44, "F": -0.75}, "mean_basin_volumes_Å3": {"Zr": 9.4, "N": 14.3, "H": 3.4, "F": 13.1}}, "structure": {"cell": {"a": 5.957, "b": 7.935, "c": 8.532, "alpha": 106.66, "beta": 104.86, "gamma": 106.31}, "sites": [["Zr", "2i", 0.2171, 0.2888, 0.3714], ["Zr", "2i", 0.2412, 0.7856, 0.3365], ["N", "2i", 0.17, 0.3559, 0.8722], ["N", "2i", 0.2009, 0.8551, 0.821], ["H", "2i", 0.1917, 0.29, 0.9585], ["H", "2i", 0.2142, 0.8865, 0.948], ["H", "2i", 0.2169, 0.4961, 0.9448], ["H", "2i", 0.3008, 0.7722, 0.796], ["H", "2i", 0.2944, 0.3458, 0.8109], ["H", "2i", 0.2919, 0.9774, 0.8097], ["F", "2i", 0.01, 0.7053, 0.4751], ["F", "2i", 0.0912, 0.9949, 0.342], ["F", "2i", 0.1418, 0.4835, 0.2624], ["F", "2i", 0.2485, 0.1699, 0.1448], ["F", "2i", 0.2889, 0.7434, 0.1099], ["F", "2i", 0.3936, 0.5733, 0.5839], ["F", "2i", 0.4239, 0.2676, 0.6053], ["F", "2i", 0.453, 0.951, 0.6108]], "relaxed_in": "r²SCAN+rVV10", "starting_structure": "a calculated one from the Materials Project"}, "ground_state": {"method": "r²SCAN+rVV10", "program": "our DFT code", "energy_above_hull_meV_per_atom": 0, "magnetic_order": "none"}, "run_times": {"this_property": ["Our DFT code, r²SCAN+rVV10 single point with Bader charges (36 atoms, 120 k-points): 28 s on 16 vCPUs (AMD EPYC)."]}}